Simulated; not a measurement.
{"formula": "C13H6O4S5", "space_group": "Cm", "property": "relaxed structure and formation energy", "method": {"name": "r²SCAN+rVV10", "program": "dft", "known_error": "On molecular and organic crystals with hydrogen in our tests, none with a Hubbard U, it put 14 formation energies 0.1 eV per atom below their measured enthalpies, and made volumes 5% too small, on average. Its competing phases and elements may have used any of our builds. Put on one zero, their energies agreed within 0.13 meV per atom in nine of ten, but about one magnetic run in fifty ended in another state."}, "notes": ["The hull is built from a list of measured and predicted phases of these elements, in the same method. Most of those were relaxed by a learned potential and then loosely by DFT, which in a few left the potential's cell as it was.", "The formation energy leaves out zero-point energy, which matters with so much hydrogen.", "The cohesive energy is relative to free atoms, and not to free molecules.", "An organic compound can lie far above the hull and still keep, since its bonds change only over high barriers.", "A label such as C1 counts that element's sites, in the structure's order.", "The formation energy is relative to graphite, H₂ molecules, O₂ molecules and orthorhombic S₈.", "Our list of phases has no other structure of this formula, so none was compared.", "In a crystal of molecules, the gap in r²SCAN+rVV10 was typically 35 to 45% narrower than by G₀W₀ in our tests."], "structure": {"cell": {"a": 7.026, "b": 24.541, "c": 4.756, "beta": 118.02}, "sites": [["C", "2a", 0, 0, 0], ["C", "4b", 0.0096, 0.3425, 0.8333], ["C", "4b", 0.1401, 0.373, 0.1187], ["C", "4b", 0.2114, 0.4721, 0.4319], ["C", "4b", 0.2728, 0.1913, 0.3628], ["C", "4b", 0.3258, 0.1447, 0.5588], ["C", "4b", 0.4261, 0.2295, 0.5298], ["H", "4b", 0.1374, 0.1964, 0.129], ["H", "4b", 0.2416, 0.1061, 0.504], ["H", "4b", 0.4485, 0.2712, 0.479], ["O", "4b", 0.072, 0.2903, 0.8159], ["O", "4b", 0.3115, 0.3583, 0.3367], ["S", "2a", 0.1887, 0, 0.3759], ["S", "4b", 0.0092, 0.4363, 0.1177], ["S", "4b", 0.3987, 0.4411, 0.7824]], "relaxed_in": "r²SCAN+rVV10", "before_relaxation": {"source": "a measured one from the Crystallography Open Database", "space_group": "Cm", "cell": {"a": 7.223, "b": 24.518, "c": 5.033, "beta": 120.52}, "sites": [["C", "2a", 0, 0, 0], ["C", "4b", 0.0231, 0.3429, 0.8523], ["C", "4b", 0.1516, 0.3739, 0.132], ["C", "4b", 0.217, 0.4722, 0.4397], ["C", "4b", 0.2925, 0.1917, 0.3952], ["C", "4b", 0.3415, 0.1458, 0.5857], ["C", "4b", 0.4446, 0.2276, 0.5573], ["H", "4b", 0.1766, 0.196, 0.1959], ["H", "4b", 0.2632, 0.1135, 0.5368], ["H", "4b", 0.4511, 0.2622, 0.4865], ["O", "4b", 0.0903, 0.2919, 0.839], ["O", "4b", 0.3238, 0.3607, 0.3439], ["S", "2a", 0.1837, 0, 0.3683], ["S", "4b", 0.0169, 0.4362, 0.1234], ["S", "4b", 0.3994, 0.4412, 0.7857]]}}, "values": {"formation_energy_eV_per_atom": -0.086, "energy_above_hull_meV_per_atom": 331, "cohesive_energy_eV_per_atom": 5.12, "band_gap_eV": 2.13, "gap_is_direct": false, "least_direct_gap_eV": 2.15, "density_g_per_cm3": 1.77, "volume_Å3_per_atom": 12.93, "magnetic_order": "none", "dimensions_of_bonding": 0, "is_polar": true, "nearest_neighbours_Å": {"C–H": 1.08, "C–O": 1.22, "C–C": 1.37, "C–S": 1.65}, "neighbours": {"C1": "3 S (1 at 1.65 and 2 at 1.73 Å)", "C2": "1 O at 1.37 Å and 2 C at 1.37 and 1.44 Å", "C3": "1 O at 1.22 Å, 1 C at 1.44 Å (O–C–C 126°) and 1 S at 1.80 Å", "C4": "1 C at 1.37 Å and 2 S at 1.74 Å", "C5 and C6": "1 H at 1.08 Å and 2 C at 1.37 to 1.41 Å (C–C–C 106°)", "C7": "1 H at 1.08 Å, 1 O at 1.35 Å and 1 C at 1.37 Å (O–C–C 111°)", "H1, H2 and H3": "1 C at 1.08 Å", "O1": "2 C at 1.35 and 1.37 Å (107° apart)", "O2": "1 C at 1.22 Å", "S1": "1 C at 1.65 Å", "S2 and S3": "2 C at 1.73 to 1.80 Å (97 to 103° apart)"}, "lowest_mixture_of_other_formulas": [{"formula": "C", "share_of_atoms": 0.446}, {"formula": "H2O", "space_group": "R-3", "share_of_atoms": 0.321, "formation_energy_eV_per_atom": -1.067, "structure_is_from": "the Materials Project"}, {"formula": "S", "share_of_atoms": 0.179}, {"formula": "CO2", "space_group": "Pa-3", "share_of_atoms": 0.054, "formation_energy_eV_per_atom": -1.384, "structure_is_from": "the Materials Project"}], "energy_above_that_mixture_meV_per_atom": 331}, "measured": ["Measured at an unlisted temperature: a = 7.223 Å, b = 24.518 Å, c = 5.033 Å and β = 120.52° (Wang et al., Acta Crystallographica C, 2005; COD 2015114). The relaxed volume is 5.7% smaller. In the measured cell, the relaxed fractional coordinates put every atom but H within 0.12 Å of its measured place, and every H within 0.24 Å. A measured place of H is often rough, above all where it was found with X-rays, which hardly see H and put it too near the atom that it is bonded to.", "Measured: volume 13.71 Å³/atom (293 K, diffraction)."], "notes_on_the_results": {"notes": ["DFT reaches this structure both by itself and after a learned potential has taken the relaxation's first steps. No distortion of lower symmetry was looked for, except any that an order of spins or orbitals brings, so the crystal may be unstable against one.", "Its volume ends 6% smaller than in the measured structure from which it began. The calculation leaves out thermal and zero-point expansion.", "The strongest bonds, judged by their lengths, form separate C₁₃H₆O₄S₅ groups, and the shortest contact between those is H–O at 2.31 Å. Between atoms other than H it is C–O at 3.25 Å.", "No moments survive from a start with parallel spins.", "The band gap is indirect, from a point near k = (0.54, 1, −0.34) to a point near k = (0.49, 0.97, −0.42). At their nearest, the two edges' k-points lie 0.16 Å⁻¹ apart. The least direct gap lies at a point near k = (0.5, 1, −0.35). Here k is in the reciprocal axes of the conventional cell."]}, "run_times": {"relaxation_and_ground_state": ["The learned potential PET-MAD, first guess at the structure, which DFT may not use (28 atoms): 57 s on 4 vCPUs (AMD EPYC).", "r²SCAN+rVV10 single point, 2 runs (28 atoms, spin-polarised): 12 s (30 k-points) and 14 s (25 k-points) on 16 vCPUs (AMD EPYC).", "r²SCAN+rVV10 relaxation, 5 runs (28 atoms): from 10 s (30 k-points, 2 steps) to 29 s (25 k-points, 15 steps) on 16 vCPUs (AMD EPYC), summing to 87 s.", "r²SCAN+rVV10 single point with band energies, 3 runs (28 atoms, 30 k-points): from 9 s (bands at 17 k-points) to 18 s (bands at 94 k-points) on 16 vCPUs (AMD EPYC), summing to 40 s.", "Together these used 45 vCPU-minutes."]}}